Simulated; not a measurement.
{"formula": "Ca2Ni4AsP3", "space_group": "P-4m2", "property": "orbital make-up of the electronic states", "method": {"name": "r²SCAN, with Löwdin's projections of the states", "program": "our DFT code", "known_error": "In our tests on 61 crystals, our DFT code and VASP agreed within 0.05 eV on a centre and 1 point on a share nine times in ten, but another choice of orbitals often changes a share by 10 to 60% of itself, and typically moves a centre by 0.1 eV, or by 0.3 for an early metal's d and 0.7 for a metal's p."}, "notes": ["Our DFT code projects the states on free atoms' orbitals, made orthogonal by Löwdin's method, and our own script averages over energy, so counts and shares are approximate.", "A shell's centre is the mean energy of the middle 80% of its filled states, over all its element's atoms, and its marks are the means around their 10% and 90% points. Its count includes its share of the bonds, so a formally empty shell has one too.", "Energies are from the Fermi level, and states are counted down to −12 eV, or −17 for As 4s, As 4p and P 3p. A shell may have gaps between its marks, so its centre is a mean and needn't be a level. Weight in a distant band can pull a mark far out, and the centre too.", "Densities of states are of both spins, and are converged to about 5%, except beside narrow peaks and in dips. Those at the Fermi level are averaged over about 0.1 eV, so beside a steep edge they take in its tail.", "The rest of the states lies in shells that aren't named, such as most elements' outer s, or in no orbital, as between the atoms. Most metals' empty p shells aren't projected on, so their neighbours' counts and shares take in part of that weight.", "The empty d shell of Ca is projected on for the shares, and not for the counts.", "The d shell of Ca is wide enough to take in part of the neighbours' states, so its weight at the Fermi level can be too high."], "structure": {"cell": {"a": 3.986, "c": 9.294}, "sites": [["Ca", "2g", 0, 0.5, 0.2468], ["Ni", "1a", 0, 0, 0], ["Ni", "1b", 0.5, 0.5, 0], ["Ni", "2g", 0, 0.5, 0.627], ["As", "1c", 0.5, 0.5, 0.5], ["P", "1d", 0, 0, 0.5], ["P", "2g", 0, 0.5, 0.871]], "relaxed_in": "r²SCAN", "starting_structure": "a calculated one from the Alexandria database"}, "values": {"filled_shells": {"Ni 3d": {"electrons_per_atom": 8.9, "centre_eV": -2.28, "lower_mark_eV": -4.3, "upper_mark_eV": -0.9}, "As 4s": {"electrons_per_atom": 1.7, "centre_eV": -11.83, "lower_mark_eV": -14.1, "upper_mark_eV": -4.5}, "As 4p": {"electrons_per_atom": 3.8, "centre_eV": -4.59, "lower_mark_eV": null, "upper_mark_eV": -1.1}, "P 3p": {"electrons_per_atom": 4.1, "centre_eV": -4.25, "lower_mark_eV": -6.3, "upper_mark_eV": -1.0}}, "states_at_the_fermi_level_per_eV_per_atom": 0.56, "mean_states_per_eV_per_atom_in_ranges_from_the_fermi_level": {"−1.5 to 0 eV": 0.71, "−0.3 to 0 eV": 0.64, "0 to 0.3 eV": 0.42, "0 to 1.5 eV": 0.34}, "shares_at_the_fermi_level_percent": {"Ni 3d": 50, "P 3p": 23, "Ca 3d": 10, "As 4p": 5, "As 4s": 2, "the rest": 10}, "states_at_the_fermi_level_per_eV_per_atom_of_its_element": {"Ca 3d": 0.27, "Ni 3d": 0.7, "As 4s": 0.093, "As 4p": 0.29, "P 3p": 0.43}}, "ground_state": {"method": "r²SCAN", "program": "our DFT code", "energy_above_hull_meV_per_atom": 70, "magnetic_order": "none"}, "notes_on_the_results": {"notes": ["Part of As 4p lies far down, among the s bands, which pull its lower mark down to −8.3 eV, so that isn't given as a value.", "Within 1.5 eV of the Fermi level the density of states, per eV and atom and averaged over about 0.1 eV, is highest (1.23) at the lower end of that range. Within 1.5 eV of the Fermi level it is lowest (0.19) at the upper end of that range."]}, "run_times": {"this_property": ["Our DFT code, r²SCAN single point with density of states, 2 runs (10 atoms, 324 k-points, 2,023-point k-mesh for the density of states): 22 to 24 s each on 16 vCPUs (AMD EPYC).", "Of these, the runs added for the analysis of the shells (methods run: r²SCAN) used 6.4 vCPU-minutes.", "Of these, the runs added for the analysis of the Fermi level (methods run: r²SCAN) used 5.9 vCPU-minutes.", "A calculation may also rest on runs that weren't added for it."]}}